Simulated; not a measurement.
{"formula": "MnTa2Se4", "space_group": "C2/m", "property": "phonon spectrum", "method": {"name": "harmonic phonons by finite displacements in r²SCAN", "program": "The DFT code for the forces and phonopy 4.13 for the interpolation, with our own scripts for the force constants and sums", "known_error": "In our tests on crystals that r²SCAN makes magnetic metals, the highest optical frequency at Γ, without any longitudinal shift, was typically 4% from the measured one and at worst 19% (12 crystals), but it gave a stable ferromagnet (hcp Co) a large imaginary mode in two programs."}, "notes": ["The force constants are from frozen waves at 8 distinct wavevectors, on a superlattice that is at least 6 Å across.", "Its magnetic state has less symmetry than its space group, as has any distortion that comes with it, which can split modes, and where it makes two kinds of one named point, the softer is listed.", "The electrons are smeared by 0.15 eV, which weakens any anomaly that comes from the Fermi surface.", "On a superlattice under 10 Å across the displacements may be off by 5% or more, since it has few of the long waves on which they rest.", "The sums over the modes are given whether or not the crystal survives to each temperature, and leave out anharmonicity, thermal expansion, the electrons' part and the spins' part.", "The k-points can move a metal's low modes far: in our tests a denser mesh raised one by half in one metal, and made a large imaginary one real in another.", "An instability that the Fermi surface causes between the calculated wavevectors could be missed, as could a weak one to a uniform strain.", "The Debye temperature is that of a Debye spectrum with the same mean frequency, and can lie far from the usual one, which rests on the sound waves.", "The dispersion's lines are in the reciprocal axes of the conventional cell, and run from Γ up to the wave that doubles the primitive cell. A point with * is interpolated, which is least sure for the lowest branches, and can make a real mode imaginary. On a superlattice under 10 Å across, a low mode with * can be off by half or more, as one was in our test of HfVGe. The moments make some equivalent directions unlike. Each line is only one of those, and its indices don't say which.", "Wavevectors q are in the reciprocal axes of the conventional cell.", "The values leave out spin–orbit coupling.", "The remaining notes are on the crystal's structure and ground state.", "A non-collinear magnetic order, of which none was calculated, may be lower.", "Without a U, r²SCAN can turn an insulating sulfide or selenide with moments into a metal, as r²SCAN did GaV₄S₈ in our tests, though most such metals had no gap in HSE06 either.", "r²SCAN can give a metal moments that are too large, or that the real one lacks, and can choose the wrong order."], "caution": "Some of these results are doubtful; see the notes after them.", "structure": {"cell": {"a": 14.242, "b": 3.485, "c": 6.315, "beta": 115.18}, "sites": [["Mn", "2a", 0, 0, 0], ["Ta", "4i", 0.2534, 0, 0.3175], ["Se", "4i", 0.1053, 0, 0.4536], ["Se", "4i", 0.3572, 0, 0.0203]], "relaxed_in": "r²SCAN", "starting_structure": "a calculated one from the Alexandria database"}, "values": {"has_imaginary_modes": false, "highest_frequency_cm-1": 274, "optical_frequencies_at_gamma_cm-1": [88, 91, 109, 113, 137, 139, 148, 154, 158, 178, 180, 182, 196, 198, 204, 219, 239, 268], "frequencies_at_zone_boundary_cm-1": {"q = (1, 0, 0)": [32, 50, 65, 77, 78, 97, 109, 141, 145, 152, 156, 161, 180, 181, 182, 185, 194, 202, 215, 241, 274], "q = (1, 0, 1/2)": [52, 54, 76, 80, 82, 88, 110, 123, 139, 154, 160, 162, 174, 182, 182, 196, 201, 207, 213, 227, 268], "q = (0, 0, 1/2)": [52, 59, 65, 68, 92, 93, 116, 127, 140, 153, 156, 172, 173, 174, 178, 185, 197, 202, 217, 238, 263], "q = (1/2, 1/2, 1/2)": [82, 93, 100, 109, 111, 111, 123, 134, 142, 144, 161, 175, 178, 182, 200, 207, 210, 215, 218, 237, 246], "q = (1/2, 1/2, 0)": [83, 95, 100, 101, 107, 111, 118, 123, 145, 148, 166, 180, 181, 188, 204, 205, 208, 212, 215, 233, 241]}, "dispersion_cm-1": {"(ζ, 0, 0)": {"ζ = 0": [0, 0, 0, 88, 91, 109, 113, 137, 139, 148, 154, 158, 178, 181, 182, 196, 198, 204, 219, 239, 268], "ζ = 1/4*": [11, 15, 23, 86, 93, 104, 115, 131, 146, 149, 154, 158, 178, 181, 182, 193, 198, 203, 218, 239, 269], "ζ = 1/2*": [22, 30, 44, 82, 95, 95, 114, 130, 150, 153, 155, 157, 179, 181, 182, 189, 196, 203, 216, 240, 271], "ζ = 3/4*": [29, 43, 59, 79, 84, 97, 111, 135, 149, 153, 156, 160, 180, 180, 182, 186, 195, 202, 215, 240, 274], "ζ = 1": [32, 50, 65, 77, 78, 97, 109, 141, 145, 152, 156, 161, 180, 181, 182, 185, 194, 202, 215, 241, 274]}, "(0, ζ, 0)": {"ζ = 0": [0, 0, 0, 88, 91, 109, 113, 137, 139, 148, 154, 158, 178, 181, 182, 196, 198, 204, 219, 239, 268], "ζ = 1/4*": [50, 64, 84, 92, 102, 110, 119, 136, 136, 145, 158, 174, 178, 186, 195, 196, 200, 210, 214, 236, 255], "ζ = 1/2*": [90, 92, 96, 100, 103, 110, 118, 134, 136, 156, 159, 177, 182, 190, 203, 206, 208, 212, 215, 233, 241], "ζ = 3/4*": [63, 68, 76, 89, 98, 111, 112, 128, 155, 162, 166, 175, 181, 181, 187, 194, 198, 199, 216, 231, 262], "ζ = 1": [32, 50, 65, 77, 78, 97, 109, 141, 145, 152, 156, 161, 180, 181, 182, 185, 194, 202, 215, 241, 274]}, "(0, 0, ζ)": {"ζ = 0": [0, 0, 0, 88, 91, 109, 113, 137, 139, 148, 154, 158, 178, 181, 182, 196, 198, 204, 219, 239, 268], "ζ = 1/8*": [17, 20, 31, 86, 91, 96, 120, 134, 144, 148, 154, 158, 177, 181, 183, 195, 196, 205, 217, 239, 267], "ζ = 1/4*": [32, 38, 59, 81, 82, 92, 120, 132, 142, 154, 155, 157, 175, 180, 184, 190, 198, 202, 217, 239, 266], "ζ = 3/8*": [44, 53, 67, 76, 82, 93, 118, 129, 140, 153, 156, 164, 174, 179, 182, 185, 198, 200, 217, 238, 264], "ζ = 1/2": [52, 59, 65, 68, 92, 93, 116, 127, 140, 153, 156, 172, 173, 174, 178, 185, 197, 202, 217, 238, 263]}}, "density_of_states": {"bin_width_cm-1": 20, "percent_of_modes": [0, 1, 3, 5, 12, 11, 7, 9, 13, 15, 13, 5, 3, 2]}, "mean_frequency_cm-1": 155, "mean_frequency_by_element_cm-1": {"Mn": 127, "Ta": 135, "Se": 172}, "debye_temperature_of_the_mean_frequency_K": 297, "widest_gap_cm-1": 0, "zero_point_energy_meV_per_atom": 28.8, "vibrational_free_energy_meV_per_atom": {"50 K": 28, "100 K": 24, "200 K": 4, "298 K": -27, "600 K": -165, "1000 K": -409}, "vibrational_entropy_J_per_K_mol_atoms": {"50 K": 3.5, "100 K": 11.9, "200 K": 25.7, "298 K": 34.9, "600 K": 51.8, "1000 K": 64.5}, "isochoric_heat_capacity_J_per_K_mol_atoms": {"50 K": 7.5, "100 K": 16.6, "200 K": 22.3, "298 K": 23.7, "600 K": 24.6, "1000 K": 24.8}, "isochoric_specific_heat_at_298_K_J_per_g_K": 0.226, "mean_on_site_force_constant_N_per_m": {"Mn": 58, "Ta": 231, "Se": 148}, "rms_displacement_along_one_axis_at_298_K_Å": {"Mn": 0.11, "Ta": 0.069, "Se": 0.076}, "rms_displacement_along_one_axis_at_0_K_Å": {"Mn": 0.052, "Ta": 0.03, "Se": 0.038}, "rms_displacement_by_axis_at_298_K_Å": {"Mn": {"a": 0.111, "b": 0.123, "c": 0.104}, "Ta": {"a": 0.069, "b": 0.073, "c": 0.065}, "Se": {"a": 0.078, "b": 0.075, "c": 0.076}}}, "ground_state": {"method": "r²SCAN", "program": "dft", "energy_above_hull_meV_per_atom": 23, "magnetic_order": "antiferromagnetic"}, "notes_on_the_results": {"notes": ["The zone's boundary is listed only where a wave doubles the cell. The softest mode there has 59% of its kinetic energy on Ta and 41% on Se, and moves the atoms mostly along b.", "The spectrum has no gap wider than 6 cm⁻¹.", "It's calculated as a metal, without LO–TO splitting, so if the real crystal has a gap, the top of each band of modes may be too low.", "The forces are those of its calculated antiferromagnetic order at 0 K."]}, "run_times": {"this_property": ["r²SCAN single point, 109 runs (spin-polarised): from 69 s (14 atoms, 384 k-points) to 3.3 min (28 atoms, 192 k-points) on 16 vCPUs (AMD EPYC), summing to 3.7 h.", "phonopy, phonon spectrum and thermal properties from given force constants (7 atoms): 2 s on 4 vCPUs (AMD EPYC).", "phonopy, phonon density of states from given force constants (7 atoms): 2 s on 4 vCPUs (AMD EPYC).", "phonopy, phonon dispersion from given force constants (7 atoms): 2 s on 4 vCPUs (AMD EPYC).", "Together these used 59 vCPU-hours."]}}